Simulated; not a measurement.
{"formula": "CaAgAs", "space_group": "P-62m", "property": "phonon spectrum", "method": {"name": "harmonic phonons by finite displacements in r²SCAN", "program": "The DFT code for the forces and phonopy 4.13 for the interpolation, with our own scripts for the force constants and sums", "known_error": "In our tests on crystals that r²SCAN makes metals without moments, the entropy at 298 K was typically 2% from the measured one and at worst 13% too low (13 crystals), the highest optical frequency at Γ, without any longitudinal shift, typically 4% and at worst 14% (14), and the zone's boundary wasn't tested."}, "notes": ["The force constants are from frozen waves at 6 distinct wavevectors, on a superlattice that is at least 14 Å across.", "The electrons are smeared by 0.15 eV, which weakens any anomaly that comes from the Fermi surface.", "The sums over the modes are given whether or not the crystal survives to each temperature, and leave out anharmonicity, thermal expansion and the electrons' part.", "The k-points can move a metal's low modes far: in our tests a denser mesh raised one by half in one metal, and made a large imaginary one real in another.", "An instability that the Fermi surface causes between the calculated wavevectors could be missed, as could a weak one to a uniform strain.", "The Debye temperature is that of a Debye spectrum with the same mean frequency, and can lie far from the usual one, which rests on the sound waves.", "The dispersion's lines are in the reciprocal axes of the conventional cell, and run from Γ up to the wave that doubles the primitive cell. A point with * is interpolated, which is least sure for the lowest branches, and can make a real mode imaginary."], "caution": "Some of these results are doubtful; see the notes after them.", "values": {"has_imaginary_modes": false, "highest_frequency_cm-1": 238, "optical_frequencies_at_gamma_cm-1": [72, 72, 72, 72, 80, 84, 104, 115, 115, 128, 138, 140, 140, 164, 164, 173, 173, 173, 181, 181, 198, 207, 207, 238], "frequencies_at_zone_boundary_cm-1": {"M": [54, 56, 57, 60, 70, 70, 81, 84, 97, 101, 106, 108, 124, 128, 138, 140, 150, 165, 172, 180, 184, 191, 194, 195, 211, 221, 233], "L": [60, 60, 64, 67, 69, 73, 77, 86, 87, 105, 121, 137, 143, 147, 150, 150, 156, 160, 173, 177, 181, 198, 198, 200, 201, 207, 210], "A": [65, 65, 67, 67, 76, 83, 83, 83, 86, 121, 121, 133, 133, 138, 150, 150, 150, 156, 156, 171, 177, 200, 200, 202, 202, 216, 221]}, "dispersion_cm-1": {"(ζ, 0, 0)": {"ζ = 0": [0, 0, 0, 72, 72, 72, 72, 80, 84, 104, 115, 115, 128, 138, 140, 140, 164, 164, 173, 173, 173, 181, 181, 198, 207, 207, 238], "ζ = 1/4*": [34, 34, 55, 68, 69, 71, 71, 84, 89, 102, 114, 119, 122, 125, 135, 138, 164, 165, 172, 172, 183, 187, 195, 198, 204, 210, 237], "ζ = 1/2": [54, 56, 57, 60, 70, 70, 81, 84, 97, 101, 106, 108, 124, 128, 138, 140, 150, 165, 172, 180, 184, 191, 194, 195, 211, 221, 233]}, "(ζ, ζ, 0)": {"ζ = 0": [0, 0, 0, 72, 72, 72, 72, 80, 84, 104, 115, 115, 128, 138, 140, 140, 164, 164, 173, 173, 173, 181, 181, 198, 207, 207, 238], "ζ = 1/3*": [57, 60, 60, 64, 65, 65, 84, 84, 101, 103, 103, 117, 117, 118, 137, 150, 150, 165, 167, 186, 186, 188, 192, 192, 211, 229, 229], "ζ = 1/2": [54, 56, 57, 60, 70, 70, 81, 84, 97, 101, 106, 108, 124, 128, 138, 140, 150, 165, 172, 180, 184, 191, 194, 195, 211, 221, 233]}, "(0, 0, ζ)": {"ζ = 0": [0, 0, 0, 72, 72, 72, 72, 80, 84, 104, 115, 115, 128, 138, 140, 140, 164, 164, 173, 173, 173, 181, 181, 198, 207, 207, 238], "ζ = 1/4": [48, 48, 64, 66, 66, 79, 79, 81, 94, 119, 119, 120, 138, 138, 139, 145, 145, 163, 173, 173, 173, 192, 192, 204, 204, 222, 229], "ζ = 1/2": [65, 65, 67, 67, 76, 83, 83, 83, 86, 121, 121, 133, 133, 138, 150, 150, 150, 156, 156, 171, 177, 200, 200, 202, 202, 216, 221]}}, "density_of_states": {"bin_width_cm-1": 20, "percent_of_modes": [0, 1, 5, 18, 10, 8, 11, 11, 10, 14, 11, 2]}, "mean_frequency_cm-1": 134, "mean_frequency_by_element_cm-1": {"Ca": 176, "Ag": 81, "As": 144}, "debye_temperature_of_the_mean_frequency_K": 257, "widest_gap_cm-1": 0, "zero_point_energy_meV_per_atom": 24.9, "vibrational_free_energy_meV_per_atom": {"50 K": 24, "100 K": 19, "200 K": -5, "298 K": -40, "600 K": -190, "1000 K": -450}, "vibrational_entropy_J_per_K_mol_atoms": {"50 K": 5.1, "100 K": 14.9, "200 K": 29.3, "298 K": 38.7, "600 K": 55.8, "1000 K": 68.5}, "isochoric_heat_capacity_J_per_K_mol_atoms": {"50 K": 9.7, "100 K": 18.2, "200 K": 22.9, "298 K": 24.0, "600 K": 24.7, "1000 K": 24.9}, "isochoric_specific_heat_at_298_K_J_per_g_K": 0.323, "mean_on_site_force_constant_N_per_m": {"Ca": 77, "Ag": 47, "As": 99}, "rms_displacement_along_one_axis_at_298_K_Å": {"Ca": 0.093, "Ag": 0.116, "As": 0.086}, "rms_displacement_along_one_axis_at_0_K_Å": {"Ca": 0.051, "Ag": 0.046, "As": 0.042}, "rms_displacement_by_axis_at_298_K_Å": {"Ca": {"c": 0.094, "perpendicular to c": 0.092}, "Ag": {"c": 0.125, "perpendicular to c": 0.111}, "As": {"c": 0.086, "perpendicular to c": 0.086}}}, "measured": ["Measured: Debye temperature 278 K (single crystal, calorimetric, low-temperature Cp/T fit with T^3 and T^5 terms)."], "structure": {"cell": {"a": 7.205, "c": 4.28}, "sites": [["Ca", "3f", 0.413, 0, 0], ["Ag", "3g", 0.7498, 0, 0.5], ["As", "1a", 0, 0, 0], ["As", "2d", "1/3", "2/3", 0.5]], "relaxed_in": "r²SCAN", "starting_structure": "a measured one from the Crystallography Open Database"}, "ground_state": {"method": "r²SCAN", "program": "dft", "energy_above_hull_meV_per_atom": 0, "magnetic_order": "none"}, "notes_on_the_results": {"notes": ["The zone's boundary is listed only where a wave doubles the cell. The softest mode there has 84% of its kinetic energy on Ag and 13% on As, and moves the atoms mostly along c. Ag moves furthest.", "The spectrum has no gap wider than 6 cm⁻¹.", "It's calculated as a metal, without LO–TO splitting, so if the real crystal has a gap, the top of each band of modes may be too low.", "The remaining notes are on the crystal's structure and ground state.", "The ground state's bands, in r²SCAN, touch or overlap only slightly, and that functional can close a real gap."]}, "run_times": {"this_property": ["r²SCAN single point (9 atoms, 576 k-points): 39 s on 4 vCPUs (Intel Xeon).", "r²SCAN single point, 39 runs: from 26 s (9 atoms, 576 k-points) to 5.0 min (36 atoms, 144 k-points) on 16 vCPUs, summing to 71 min.", "phonopy, phonon spectrum and thermal properties from given force constants (9 atoms): 2 s on 4 vCPUs (AMD EPYC).", "phonopy, phonon density of states from given force constants (9 atoms): 2 s on 4 vCPUs (AMD EPYC).", "phonopy, phonon dispersion from given force constants (9 atoms): 2 s on 4 vCPUs (AMD EPYC).", "Together these used 19 vCPU-hours."]}}